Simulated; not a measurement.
{"formula": "Ag2PdP2O7", "space_group": "C2/c", "property": "refractive index and optical absorption", "method": {"name": "r²SCAN by independent particles, moved to HSE06's gap, without excitons, local fields, phonons or spin–orbit coupling", "program": "dft", "known_error": "In our tests on 54 crystals with direct gaps over 1.2 eV, it missed the refractive index measured below the gap by 3% on average, while Abbe numbers were about a quarter too high, and absorption near the edge was often only half the measured."}, "notes": ["If this gap lies between the filled and the empty d levels of Pd, excitations within that shell can absorb light far below it.", "The onsets share the error of HSE06's gap. We have no test on such crystals, and in our tests on nine compounds of Pd, Pt or Ir without moments, none an oxide, fluoride or chloride, HSE06 missed the measured gap by 0.3 eV on average, either way.", "The remaining notes are on the crystal's structure and ground state.", "r²SCAN puts Cu's and Ag's filled d levels too high, so such a compound's gap is typically 0.8 to 1.5 eV too narrow, and can close."], "values": {"refractive_index_at_long_wavelengths": 1.85, "electronic_permittivity": 3.44, "refractive_index_at_589_nm": 1.91, "refractive_index_at_589_nm_by_polarisation": {"along c": 1.87, "along b": 1.91, "perpendicular to the bc plane": 1.94}, "birefringence_at_long_wavelengths": 0.058, "birefringence_at_589_nm": 0.072, "abbe_number": 19, "onset_of_direct_absorption_at_1_per_μm_eV": 3.34, "onset_above_band_gap_eV": 0.2, "onset_of_direct_absorption_at_10_per_μm_eV": 3.73, "direct_absorption_at_589_nm_per_μm": 0, "efficiency_of_an_ideal_solar_cell_0.5_μm_thick_by_direct_absorption_percent": 1.9}, "structure": {"cell": {"a": 16.272, "b": 5.554, "c": 8.56, "beta": 120.67}, "sites": [["Ag", "8f", 0.2435, 0.2056, 0.291], ["Pd", "4a", 0, 0, 0], ["P", "8f", 0.1023, 0.3429, 0.849], ["O", "4e", 0, 0.5245, 0.25], ["O", "8f", 0.1061, 0.1908, 0.003], ["O", "8f", 0.1068, 0.1918, 0.7028], ["O", "8f", 0.1792, 0.4692, 0.424]], "relaxed_in": "r²SCAN", "starting_structure": "a measured one from the Crystallography Open Database"}, "ground_state": {"method": "r²SCAN", "program": "dft", "energy_above_hull_meV_per_atom": 0, "magnetic_order": "none"}, "notes_on_the_results": {"notes": ["Every transition is moved up by 1.59 eV, which makes the least direct gap 3.24 eV, as in HSE06. The band gap in HSE06 is 3.14 eV, and without phonons nothing is absorbed between the two.", "The transition across r²SCAN's least direct gap, at Γ, is forbidden or nearly so: its Kane energy 2|p|²/m is under 0.01 eV. No transition at that point up to 3.0 eV higher has a mean Kane energy of 1 eV.", "Some polarisation reaches 1 per μm at 3.30 eV, and at 3.42 eV all of them do, a spread of 0.12 eV. The first polarisation lies at 5° from c and the last at 46° from a, 80° apart.", "Up to 10 eV, the mean ε₂, smoothed, has peaks of 2.4 at 4.2 eV, 2.1 at 7.2 eV and 2.7 at 8.9 eV.", "Sunlight (AM1.5G) offers 1.2 mA/cm² above the band gap of 3.14 eV, of which a film 500 nm thick on a mirror, with no reflection at its front, absorbs 0.8 by direct transitions. With only the radiative loss of a perfect absorber with that gap, a film's efficiency would be 1.9%."]}, "run_times": {"this_property": ["HSE06 single point with band energies (24 atoms, 36 k-points, bands at 3 k-points): 38 s on 16 vCPUs (AMD EPYC).", "r²SCAN single point with independent-particle optics, 2 runs (24 atoms, 48 k-points): 31 s (1 k-point for the optics, 45 empty bands) and 9.1 min (82 empty bands) on 4 vCPUs (AMD EPYC).", "Together these used 49 vCPU-minutes."]}}